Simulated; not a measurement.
{"formula": "NaBH4", "space_group": "P4_2/nmc", "property": "point defect", "of": {"defect": "Fe on Na's site"}, "method": {"name": "r²SCAN supercell at one k-point, searched from several starting structures in PBEsol, corrected for its size, and set against HSE06's band edges", "program": "VASP 6.6.1, with our DFT code for the band edges and the permittivity, and pydefect 0.10.1 for the correction", "known_error": "Twenty-nine levels of Ti to Cu, nearly all in tetrahedral semiconductors, were 0.2 eV from measured ones on average, but both in gaps of over 3.5 eV were 0.8 too high; formation energies were 0.5 eV off for Schottky and Frenkel pairs, nearly all in halides, and a like calculation of neutral oxygen vacancies was 0.8 eV off."}, "notes": ["Charges from +3 to −3 were calculated, in a supercell of 96 atoms whose images lie 10.4 Å apart. There, at one mean-value k-point, away from Γ, VASP relaxed 43 defect structures with PBEsol, and then, with r²SCAN, the best at each charge that the defect held. A relaxation stops, often at its first step in the second functional, once it is predicted to gain under 4 meV more in the first or 8 meV in the second, and that gain is counted. One that runs out of steps may have up to 50 meV left. The size correction (after Kumagai and Oba) uses a static permittivity of 4.9 to 7.6 by axis.", "Only the nearest neighbours are listed, so longer bonds may be left out.", "The remaining notes are on the crystal's structure and ground state.", "The gap in r²SCAN is typically 20 to 30% too narrow, by our tests."], "caution": "Some of these results are doubtful; see the notes after them.", "structure": {"origin_choice": 2, "cell": {"a": 4.294, "c": 5.802}, "sites": [["Na", "2a", 0.75, 0.25, 0.75], ["B", "2b", 0.75, 0.25, 0.25], ["H", "8g", 0.25, 0.5175, 0.6295]], "relaxed_in": "r²SCAN", "starting_structure": "a calculated one from the Materials Project"}, "values": {"stable_charges": null, "transition_levels": null, "formation_energy_with_fermi_level_at_valence_band_top_eV": null, "formation_energy_with_fermi_level_in_mid_gap_eV": null}, "ground_state": {"method": "r²SCAN", "program": "our DFT code", "energy_above_hull_meV_per_atom": 0, "magnetic_order": "none"}, "notes_on_the_results": {"notes": ["The band edges are HSE06's, by our DFT code, 7.6 eV apart. Aligned by the mean electrostatic potential, HSE06's valence-band top lies 0.55 eV below r²SCAN's, and its conduction-band bottom 0.25 eV above r²SCAN's, whose gap is 6.82 eV with the supercell's settings. Unless it is said below, a deep level stays put while those edges move, so its depth changes by that edge's shift.", "The defect's levels aren't settled, since at a charge of −3 the whole cell rearranged. Started from the same rearrangement, the perfect supercell gains nothing that matters in PBEsol, so the rearrangement is the defect's own, and reaches too far for this cell.", "The study goes on without counting those runs of the defect, so none of the numbers below is settled. As the Fermi level rises through the gap, the defect's charge goes from +3 to +2, then +1, then 0, then −1, then −2. (+3/+2) lies 0.35 eV above the valence-band top and 7.27 eV below the conduction-band bottom. (+2/+1) lies 1.36 eV above the valence-band top and 6.26 eV below the conduction-band bottom. (+1/0) lies 3.69 eV above the valence-band top and 3.93 eV below the conduction-band bottom. (0/−1) lies 6.33 eV above the valence-band top and 1.29 eV below the conduction-band bottom. (−1/−2) lies 6.90 eV above the valence-band top and 0.71 eV below the conduction-band bottom.", "At a charge of +1, with four unpaired electrons and 93% of the atoms' spin on one Fe, it has 8 H at 1.84 to 2.18 Å and 2 B at 2.35 to 2.46 Å, where Na had 12 H at 2.42 to 2.53 Å and 2 B at 2.90 Å (of which 6 H are now 3.21 to 3.50 Å away), and lies 1.1 Å off the site, and 4 H atoms have moved 1.3 to 1.7 Å off their sites. At a charge of 0, with three unpaired electrons and 96% of the atoms' spin on one Fe, it has 6 H at 1.84 to 1.88 Å and 1 B at 2.26 Å, where Na had 12 H at 2.42 to 2.53 Å and 2 B at 2.90 Å (of which 1 B is now 4.05 Å away and 6 H are now 3.37 to 3.61 Å away), and lies 1.4 Å off the site, and 2 H atoms have moved 0.9 Å towards the defect's site. At a charge of +2, with five unpaired electrons and 84% of the atoms' spin on one Fe, it has 8 H at 1.81 to 1.93 Å and 2 B at 2.31 Å, where Na had 12 H at 2.42 to 2.53 Å and 2 B at 2.90 Å (of which 6 H are now 3.10 to 3.48 Å away), and lies 1.1 Å off the site, and 6 H atoms have moved 1.3 to 1.7 Å off their sites. At a charge of +3, it has 7 H at 1.59 to 1.65 Å and 2 B at 2.09 to 2.64 Å, where Na had 12 H at 2.42 to 2.53 Å and 2 B at 2.90 Å (of which 5 H are now 2.83 to 3.03 Å away), and 6 H atoms have moved 1.3 to 1.7 Å off their sites. At a charge of −1, with two unpaired electrons and 94% of the atoms' spin on one Fe, it has 6 H at 1.71 to 1.97 Å and 1 B at 2.20 Å, where Na had 12 H at 2.42 to 2.53 Å and 2 B at 2.90 Å (of which 1 B is now 4.27 Å away and 6 H are now 3.50 to 3.96 Å away), and lies 1.7 Å off the site, and one H atom has moved 1.1 Å towards the defect's site.", "Formation energy, not settled: 3.72 eV with the Fermi level in mid-gap (−1.68 eV at the valence-band top and 1.72 eV at the conduction-band bottom), with chemical potentials, counted from the elements at 0 K, of −0.24 eV for Fe and −0.10 eV for Na, in equilibrium with solid FeB from the Materials Project, solid NaH from the Materials Project and solid Na₂B₁₂H₁₂ from the Materials Project. By these energies the crystal can't form from H₂ at 1000 K and 1 bar (−0.71 eV for H), so the growth that needs the least of that gas is taken, whether or not it is the best. Where the energy is below zero, the defect would form until it had moved the Fermi level.", "At a charge of +1 the defect can capture an electron from the conduction-band bottom, which frees 3.93 eV. Its luminescence isn't settled, since its levels aren't, so these numbers are only for information. The atoms then rearrange, by 8.8 amu^½ Å in mass-weighted distance, and give 1.10 eV to phonons, so the emission peaks at 2.83 eV. Of that relaxation, 0.52 eV is the correction for the cell's size, mostly for the ions' polarisation beyond it. The motion and its forces are only those within the cell. An atom moves by 1.5 Å or more, so that distance is too long if a like site lies nearer. By the forces that set off that motion, the phonons' mean energy is 69 meV, and so the Huang–Rhys factor is 16. That makes the band 0.65 eV wide at half its height in the cold, and 0.70 eV at 300 K. The two states' parabolas cross 1.8 eV up, which is the classical barrier to capture without light. Any error in HSE06's gap passes into these energies.", "At a charge of +3 and −3 at least one starting structure didn't settle, or rearranged the whole cell, and is left out. Where Fe has a partly filled d or f shell, its levels are less sure, since r²SCAN misplaces such a shell.", "These further numbers aren't settled. Another state at a charge of −3 isn't counted, since the whole cell rearranged. If it is counted, then by r²SCAN's own states, at +3, +2, +1, 0, −1, −2 and −3, the uncounted state at a charge of −3 misses being stable by 0.83 eV."]}, "run_times": {"this_property": ["Our DFT code, r²SCAN single point, 2 runs (12 atoms): 5 s (96 k-points) and 5 s (360 k-points) on 4 vCPUs (Intel Xeon).", "Our DFT code, HSE06 single point with band energies (12 atoms, 54 k-points, bands at 4 k-points): 10 s on 16 vCPUs (AMD EPYC).", "Our DFT code, r²SCAN single point with band energies (12 atoms, 245 k-points, bands at 4 k-points): 4 s on 4 vCPUs (AMD EPYC).", "Our DFT code, r²SCAN DFPT Γ-point phonons, permittivity and Born charges with their ground state (12 atoms, 96 k-points, further k-points of its own for the field's response): 17 s on 4 vCPUs (Intel Xeon Platinum 8488C).", "pydefect, finite-size charge corrections, 49 runs: 2 to 4 s each on 4 vCPUs, summing to 2.2 min.", "Its runs, timed or not, include those on the perfect crystal, and any on an element, but not those behind its hull of competing phases."]}}